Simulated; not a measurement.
{"material": "amorphous SiO₂/largely crystalline HfO₂ with an oxide layer of 75% Nb and 25% Ba", "family": "dipole layers between amorphous silica and largely crystalline hafnia", "design": {"dopant": "Nb", "codopant": "Ba", "share": 25}, "added_cations_1e14_per_cm2": {"Ba": 1.81, "Nb": 5.44}, "method": "Learned potentials made this structure. NEP89 quenched the two films, and PET-MAD relaxed them, and then, with every mass set to 25 u, melted the middle of the stack at 5000 K, held it at 3200 K for 4.5 ps, cooled it to 1400 K in 9 ps and then to 100 K, and relaxed it. r²SCAN at 500 eV (PAW, Γ point, dipole correction) then relaxed it for up to 12 steps, towards 0.12 eV/Å. Atoms tagged 0 stayed where the potentials put them, and those tagged 2 moved as one body. The undoped stacks' and crystalline oxides' values were calculated beforehand in the DFT code, with the same PAW files. A threshold shift is the vacuum step of a blank, which is the same stack with a layer of HfO₂, less this stack's.", "check_against_measurements": "This method missed its check: for six elements, differences between mean shifts were 0.32 V off, where 0.25 was allowed and predicting no change gives 0.44. That supports a large change's direction, and not its size. The other quantities are unchecked. No measured shift was compared for Ba. No measured shift was compared for Nb.", "limits": "There is no silicon channel, gate metal or fixed charge, and the layer was put at the interface by hand. The potentials have no explicit long-range electrostatics. PET-MAD's energies favour large dipoles more than r²SCAN's do, so it probably exaggerates differences between layers. The slab's free faces can set its gap. The melt's height is fixed by an assumed volume for each oxide, which the added thickness mostly repeats.", "note": "This is one small glass. Its step scatters from glass to glass by 0.6 to 1.2 V, depending on the layer, so only the mean of many is a prediction. A state's shares are as the DFT code divides it among the atoms, and another division would give other shares.", "zero_of_the_shifts": "The blank only adds HfO₂ to HfO₂, which should shift nothing, yet its vacuum step lies 0.26 ± 0.05 V from that of the stack with no layer, for an unknown cause. So the zero of these shifts is unsure by about that much, and those from the blank were mostly more negative than the measured ones.", "threshold_shift_of_all_cells_V": {"mean": -0.672, "standard_error": 0.066, "cells": 127, "mean_from_the_stack_with_no_layer": -0.406}, "r2SCAN": {"vacuum_step_hafnia_less_silica_eV": -1.872, "slab_gap_eV": 2.909, "highest_filled_state_shares": {"O": 0.93, "Si": 0.04, "Hf": 0.0, "Ba": 0.03, "Nb": 0.0}, "lowest_empty_state_shares": {"O": 0.3, "Si": 0.0, "Hf": 0.03, "Ba": 0.0, "Nb": 0.67}, "threshold_shift_V": 0.507, "largest_force_left_eV_per_angstrom": 0.098, "dopants": {"Ba": {"effective_coordination_number": 5.6, "oxygen_bond_angstrom": 2.729, "share_of_its_oxygens_on_Si": 0.27, "share_of_its_oxygens_on_Hf": 0.36}, "Nb": {"effective_coordination_number": 4.57, "oxygen_bond_angstrom": 1.923, "share_of_its_oxygens_on_Si": 0.28, "share_of_its_oxygens_on_Hf": 0.44}}, "Si_O_Si_bridges": 44, "oxygens_on_one_Si": 8, "O_O_bonds": 0}, "structure_from_the_learned_potentials": {"cell_angstrom": [10.5, 10.5, 30.0], "elements": "O O O O O Si Si O Si Si Si Si O O O O O O Si O O O Si O Si Si O Si Si O O O O O O Si O O O O Si O O O O Si Si Si O O O Si Si Si O O O O O O O Si O O O Si O O Si Si O O Hf O O O Hf Hf O O O O Hf O O Hf O O Hf O Hf O O O Hf O O O O O Hf Hf O O O O O O O Hf O O O O O O O Hf Hf Hf Hf O O O O O Hf O O Hf Hf O O Hf Hf O O Hf Hf O Hf Hf O O O O Ba Nb O O O O O O Nb O O O O O Nb Ba O O Nb O O Nb Nb", "tags": "0001110111010010110000111011001110100011000101001010110000100111100011111221121121211121112222111222211222222112111211222111222222121121121112211111111111111111111111111", "positions_angstrom": [[0.65, 7.372, 8.76], [7.923, 1.244, 8.989], [8.606, 9.774, 5.976], [9.237, 4.852, 12.378], [2.737, 10.081, 11.054], [7.513, 7.189, 10.117], [7.054, 9.508, 6.418], [1.243, 3.802, 12.333], [8.296, 2.817, 9.453], [2.893, 4.054, 12.442], [3.577, 5.791, 7.351], [0.937, 8.745, 13.875], [9.646, 9.429, 8.283], [1.666, 3.479, 5.424], [6.558, 8.45, 10.323], [0.365, 2.667, 7.522], [7.979, 6.556, 14.068], [2.731, 7.473, 10.467], [6.63, 6.561, 7.154], [2.725, 1.775, 7.045], [2.504, 6.864, 6.752], [7.392, 6.573, 8.598], [10.448, 4.338, 11.378], [0.825, 1.279, 11.5], [7.344, 1.512, 11.947], [6.426, 0.661, 8.726], [5.38, 0.235, 9.89], [10.245, 0.958, 12.721], [10.016, 9.482, 6.715], [9.395, 3.806, 5.651], [9.665, 3.399, 10.215], [9.042, 7.654, 10.264], [4.605, 8.78, 11.891], [0.58, 0.2, 6.532], [6.556, 0.081, 12.021], [1.262, 1.297, 7.535], [8.175, 3.65, 7.964], [7.003, 2.709, 5.725], [7.227, 2.706, 10.764], [3.463, 4.514, 13.91], [0.353, 3.848, 6.375], [1.536, 0.612, 8.964], [5.041, 6.431, 7.442], [10.232, 1.934, 13.936], [3.737, 4.37, 6.605], [3.015, 8.588, 11.603], [5.783, 1.675, 6.034], [3.136, 2.977, 6.04], [8.853, 0.998, 11.907], [4.432, 2.27, 5.307], [1.901, 9.32, 15.079], [7.929, 3.869, 6.377], [2.342, 5.916, 10.235], [1.354, 0.157, 10.491], [6.676, 9.743, 7.991], [6.801, 7.912, 6.249], [5.627, 1.62, 7.668], [6.175, 0.134, 5.592], [3.937, 2.782, 12.347], [0.434, 5.36, 6.992], [0.163, 8.031, 6.299], [10.16, 8.449, 9.459], [0.38, 9.366, 10.537], [6.786, 2.187, 13.3], [2.1, 8.152, 12.875], [0.928, 6.899, 7.205], [2.892, 5.455, 8.782], [7.207, 5.324, 6.267], [5.724, 9.62, 11.05], [7.761, 5.529, 12.762], [0.779, 5.478, 10.535], [3.259, 5.116, 11.3], [10.35, 2.593, 19.258], [1.556, 0.215, 22.68], [10.301, 8.32, 24.69], [1.587, 1.377, 19.148], [6.833, 7.748, 19.187], [3.304, 1.631, 23.164], [1.652, 9.09, 18.938], [3.294, 4.1, 20.836], [6.805, 0.262, 24.635], [6.761, 4.072, 20.853], [10.302, 6.88, 23.167], [5.408, 3.645, 15.649], [3.526, 0.174, 16.891], [8.518, 5.086, 20.6], [5.052, 7.994, 22.877], [5.152, 9.008, 18.966], [1.612, 10.483, 20.584], [6.892, 9.277, 20.705], [5.053, 9.468, 24.265], [8.564, 5.466, 22.681], [3.303, 0.262, 24.637], [8.55, 7.992, 22.879], [3.294, 2.64, 19.392], [3.289, 1.35, 21.067], [10.408, 6.619, 21.059], [6.799, 8.32, 24.693], [5.053, 2.746, 22.873], [6.804, 5.511, 24.636], [5.053, 4.217, 24.264], [1.536, 5.232, 20.602], [8.622, 6.527, 19.187], [10.306, 5.511, 24.64], [3.303, 5.513, 24.638], [3.304, 8.322, 24.691], [8.564, 0.214, 22.681], [1.555, 5.465, 22.681], [10.305, 0.26, 24.638], [10.257, 7.805, 19.349], [10.322, 4.061, 20.756], [8.553, 2.743, 22.878], [3.365, 9.34, 20.748], [10.264, 8.337, 17.256], [8.987, 0.987, 18.722], [1.552, 7.993, 22.88], [8.526, 9.078, 18.866], [3.49, 7.899, 19.26], [3.302, 6.882, 23.166], [6.801, 6.882, 23.167], [1.553, 9.467, 24.266], [4.526, 1.545, 14.758], [4.914, 1.282, 19.1], [7.349, 7.372, 16.905], [5.058, 0.219, 22.68], [10.305, 3.07, 24.688], [8.554, 9.466, 24.266], [6.801, 3.072, 24.69], [1.556, 2.743, 22.876], [1.556, 4.216, 24.265], [8.596, 10.454, 20.547], [3.305, 3.071, 24.69], [9.672, 5.872, 16.461], [5.068, 5.202, 20.547], [6.802, 1.633, 23.165], [1.186, 6.37, 18.823], [6.92, 1.332, 20.864], [8.556, 4.217, 24.265], [5.118, 10.405, 20.54], [6.748, 6.611, 20.951], [6.708, 2.618, 19.249], [10.304, 1.63, 23.164], [5.054, 5.467, 22.679], [3.225, 6.628, 20.886], [1.585, 3.929, 18.985], [3.428, 2.751, 17.303], [1.652, 2.408, 15.194], [8.761, 7.331, 15.652], [7.261, 6.173, 11.347], [1.965, 5.062, 16.176], [6.44, 4.702, 13.264], [0.136, 9.944, 13.194], [5.085, 3.803, 19.033], [8.496, 3.588, 19.112], [0.653, 5.019, 17.332], [10.39, 7.728, 14.525], [0.515, 0.304, 16.838], [5.079, 6.506, 18.938], [10.495, 3.281, 17.232], [10.247, 1.355, 21.009], [5.262, 3.193, 13.778], [4.44, 6.021, 15.867], [10.325, 9.318, 20.714], [3.095, 7.894, 17.229], [4.879, 1.878, 16.574], [6.604, 1.899, 17.299], [8.47, 9.517, 15.756], [2.146, 9.529, 16.913], [9.358, 10.049, 17.238]]}, "structure_after_r2SCAN": {"cell_angstrom": [10.5, 10.5, 30.0], "elements": "O O O O O Si Si O Si Si Si Si O O O O O O Si O O O Si O Si Si O Si Si O O O O O O Si O O O O Si O O O O Si Si Si O O O Si Si Si O O O O O O O Si O O O Si O O Si Si O O Hf O O O Hf Hf O O O O Hf O O Hf O O Hf O Hf O O O Hf O O O O O Hf Hf O O O O O O O Hf O O O O O O O Hf Hf Hf Hf O O O O O Hf O O Hf Hf O O Hf Hf O O Hf Hf O Hf Hf O O O O Ba Nb O O O O O O Nb O O O O O Nb Ba O O Nb O O Nb Nb", "tags": "0001110111010010110000111011001110100011000101001010110000100111100011111221121121211121112222111222211222222112111211222111222222121121121112211111111111111111111111111", "positions_angstrom": [[0.65, 7.372, 8.76], [7.923, 1.244, 8.989], [8.606, 9.774, 5.976], [9.313, 4.85, 12.36], [2.794, 10.108, 11.025], [7.546, 7.202, 10.101], [7.054, 9.508, 6.418], [1.334, 3.793, 12.267], [8.324, 2.821, 9.438], [2.983, 4.068, 12.364], [3.577, 5.791, 7.351], [1.043, 8.777, 13.777], [9.646, 9.429, 8.283], [1.666, 3.479, 5.424], [6.598, 8.463, 10.337], [0.365, 2.667, 7.522], [8.069, 6.599, 14.011], [2.807, 7.522, 10.37], [6.63, 6.561, 7.154], [2.725, 1.775, 7.045], [2.504, 6.864, 6.752], [7.392, 6.573, 8.598], [10.513, 4.34, 11.342], [0.883, 1.298, 11.491], [7.421, 1.526, 11.931], [6.426, 0.661, 8.726], [5.396, 0.241, 9.902], [10.302, 0.985, 12.706], [10.016, 9.482, 6.715], [9.395, 3.806, 5.651], [9.71, 3.405, 10.188], [9.066, 7.678, 10.263], [4.656, 8.798, 11.904], [0.58, 0.2, 6.532], [6.618, 0.102, 12.016], [1.262, 1.297, 7.535], [8.175, 3.65, 7.964], [7.003, 2.709, 5.725], [7.28, 2.728, 10.761], [3.554, 4.491, 13.841], [0.353, 3.848, 6.375], [1.536, 0.612, 8.964], [5.041, 6.431, 7.442], [10.288, 1.964, 13.919], [3.737, 4.37, 6.605], [3.085, 8.608, 11.53], [5.783, 1.675, 6.034], [3.136, 2.977, 6.04], [8.923, 1.003, 11.872], [4.432, 2.27, 5.307], [2.051, 9.377, 14.928], [7.929, 3.869, 6.377], [2.378, 5.963, 10.22], [1.393, 0.164, 10.487], [6.676, 9.743, 7.991], [6.801, 7.912, 6.249], [5.627, 1.62, 7.668], [6.175, 0.134, 5.592], [4.048, 2.817, 12.222], [0.434, 5.36, 6.992], [0.163, 8.031, 6.299], [10.184, 8.466, 9.457], [0.431, 9.365, 10.535], [6.914, 2.219, 13.288], [2.143, 8.128, 12.764], [0.928, 6.899, 7.205], [2.892, 5.455, 8.782], [7.207, 5.324, 6.267], [5.775, 9.639, 11.056], [7.848, 5.543, 12.724], [0.825, 5.517, 10.537], [3.322, 5.206, 11.293], [10.572, 2.742, 19.094], [1.796, 0.367, 22.501], [10.54, 8.472, 24.511], [1.809, 1.521, 19.0], [7.061, 7.889, 18.998], [3.544, 1.784, 22.984], [1.873, 9.211, 18.79], [3.529, 4.258, 20.671], [7.045, 0.414, 24.455], [6.99, 4.217, 20.682], [10.542, 7.032, 22.987], [5.509, 3.713, 15.548], [3.688, 0.264, 16.761], [8.744, 5.236, 20.431], [5.292, 8.147, 22.697], [5.394, 9.171, 18.785], [1.844, 10.622, 20.413], [7.124, 9.432, 20.532], [5.293, 9.62, 24.086], [8.804, 5.619, 22.501], [3.543, 0.415, 24.457], [8.79, 8.145, 22.699], [3.51, 2.792, 19.233], [3.545, 1.495, 20.887], [10.654, 6.784, 20.889], [7.039, 8.473, 24.514], [5.292, 2.898, 22.694], [7.044, 5.663, 24.456], [5.293, 4.37, 24.084], [1.77, 5.39, 20.427], [8.859, 6.684, 19.039], [10.546, 5.664, 24.461], [3.543, 5.665, 24.459], [3.544, 8.475, 24.511], [8.804, 0.367, 22.501], [1.795, 5.617, 22.502], [10.545, 0.413, 24.459], [10.483, 7.961, 19.187], [10.556, 4.22, 20.581], [8.793, 2.896, 22.699], [3.607, 9.496, 20.568], [10.469, 8.485, 17.097], [9.196, 1.145, 18.555], [1.792, 8.145, 22.7], [8.758, 9.236, 18.699], [3.742, 8.052, 19.086], [3.541, 7.035, 22.986], [7.04, 7.034, 22.987], [1.793, 9.62, 24.086], [4.692, 1.574, 14.681], [5.13, 1.424, 18.876], [7.509, 7.522, 16.833], [5.298, 0.371, 22.5], [10.545, 3.223, 24.508], [8.793, 9.619, 24.086], [7.041, 3.224, 24.51], [1.796, 2.896, 22.697], [1.795, 4.369, 24.086], [8.823, 10.607, 20.372], [3.545, 3.223, 24.51], [9.811, 5.993, 16.382], [5.302, 5.346, 20.372], [7.042, 1.786, 22.985], [1.396, 6.508, 18.648], [7.133, 1.487, 20.681], [8.796, 4.369, 24.085], [5.356, 10.563, 20.352], [6.98, 6.753, 20.779], [6.95, 2.773, 19.066], [10.544, 1.782, 22.984], [5.294, 5.62, 22.5], [3.457, 6.787, 20.709], [1.817, 4.078, 18.822], [3.588, 2.858, 17.164], [1.791, 2.51, 15.067], [8.911, 7.422, 15.541], [7.325, 6.166, 11.315], [2.141, 5.236, 16.005], [6.518, 4.739, 13.226], [0.195, 9.968, 13.159], [5.313, 3.947, 18.86], [8.725, 3.756, 18.942], [0.857, 5.164, 17.18], [10.52, 7.734, 14.427], [0.721, 0.423, 16.701], [5.314, 6.655, 18.769], [10.729, 3.409, 17.082], [10.47, 1.512, 20.84], [5.351, 3.206, 13.685], [4.702, 6.16, 15.664], [10.55, 9.477, 20.546], [3.314, 7.998, 17.069], [5.066, 1.98, 16.49], [6.834, 2.047, 17.129], [8.656, 9.589, 15.597], [2.322, 9.612, 16.755], [9.546, 10.194, 17.056]]}, "run_times": ["melt and quench of 2 cells with the learned potential PET-MAD, 64 runs (169 atoms): 2,236 to 5,344 s each on 4 vCPUs (AMD EPYC, Intel Xeon).", "r²SCAN relaxation, 127 runs (169 atoms): 127 to 1,087 s each on 16 vCPUs (AMD EPYC, Intel Xeon).", "HSE06 single point, 4 runs (169 atoms): 777 to 958 s each on 16 vCPUs (Intel Xeon)."]}